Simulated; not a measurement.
{"formula": "Li3PbF7", "space_group": "Cm", "property": "electric field gradients and quadrupole couplings", "method": {"name": "r²SCAN", "program": "dft", "known_error": "In our tests on 74 crystals, 83 quadrupole couplings of various elements lay typically 10% from the measured ones, and within 25% four times in five, though small ones can be far off."}, "notes": ["The gradients are for atoms at rest. Vzz is the tensor's principal value of largest size. A coupling is the size of eQVzz/h, for the isotope's tabulated quadrupole moment Q (Stone, IAEA, INDC(NDS)-0833, 2021). A site's number counts its element's sites in the structure's order.", "Spin–orbit coupling is left out, which can move the gradients at and beside Pb. In our tests it moved some heavy elements' by next to nothing, and Bi's in Bi₂Se₃ by over half.", "We haven't compared a gradient at Pb with measurement, so the known error doesn't cover it.", "The remaining notes are on the crystal's structure and ground state.", "The gap of a halide in r²SCAN is typically 25 to 35% too narrow, by our tests."], "caution": "Some of these results are doubtful; see the notes after them.", "structure": {"cell": {"a": 6.438, "b": 7.868, "c": 5.599, "beta": 117.85}, "sites": [["Li", "2a", 0, 0, 0], ["Li", "4b", 0.0919, 0.248, 0.679], ["Pb", "2a", 0.5196, 0, 0.1324], ["F", "2a", 0.164, 0, 0.7887], ["F", "2a", 0.303, 0, 0.3125], ["F", "2a", 0.6743, 0, 0.8752], ["F", "4b", 0.2358, 0.3318, 0.4449], ["F", "4b", 0.4513, 0.2486, 0.9498]], "relaxed_in": "r²SCAN", "starting_structure": "a calculated one from the Alexandria database"}, "values": {"sites": {"Li1": {"Vzz_1e21_V_per_m2": 0.108, "asymmetry": 0.42, "Vzz_axis": "along c", "isotope": "7Li", "quadrupole_coupling_size_MHz": 0.104, "highest_NQR_line_MHz": 0.054}, "Li2": {"Vzz_1e21_V_per_m2": -0.089, "asymmetry": 0.07, "Vzz_axis": "at 29° to its shortest bond (to F)", "isotope": "7Li", "quadrupole_coupling_size_MHz": 0.086, "highest_NQR_line_MHz": 0.043}, "Pb": {"Vzz_1e21_V_per_m2": -8.47, "asymmetry": 0.89}, "F1": {"Vzz_1e21_V_per_m2": 7.91, "asymmetry": 0.09}, "F2": {"Vzz_1e21_V_per_m2": 13.7, "asymmetry": 0.15}, "F3": {"Vzz_1e21_V_per_m2": 11.7, "asymmetry": 0.18}, "F4": {"Vzz_1e21_V_per_m2": 12.6, "asymmetry": 0.52}, "F5": {"Vzz_1e21_V_per_m2": 10.2, "asymmetry": 0.18}}}, "ground_state": {"method": "r²SCAN", "program": "dft", "energy_above_hull_meV_per_atom": 71, "magnetic_order": "none"}, "notes_on_the_results": {"notes": ["Where the asymmetry is near 1, Vzz's sign and axis say little."]}, "run_times": {"this_property": ["r²SCAN single point with electric field gradients (11 atoms, 336 k-points): 21 s on 4 vCPUs (Intel Xeon)."]}}